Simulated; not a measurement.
{"formula": "Sc6FeSb2", "space_group": "P-62m", "property": "electric field gradients and quadrupole couplings", "method": {"name": "r²SCAN", "program": "dft", "known_error": "In our tests on 74 crystals, none a known magnet or with a U, 83 quadrupole couplings lay typically 10% from the measured ones, but small ones can be far off, and in four salts with nearly degenerate d orbitals Fe's Mössbauer splittings were mostly 1.6 to 3 times too large."}, "notes": ["The gradients are for atoms at rest. Vzz is the tensor's principal value of largest size. A coupling is the size of eQVzz/h, for the isotope's tabulated quadrupole moment Q (Stone, IAEA, INDC(NDS)-0833, 2021). A site's number counts its element's sites in the structure's order.", "Spin–orbit coupling is left out, which can move the gradients at and beside Sb. In our tests it moved some heavy elements' by next to nothing, and Bi's in Bi₂Se₃ by over half.", "The gradients are those of the magnetic state, whose order, uneven filling of the orbitals or slight distortion can give a site a gradient or an asymmetry that the structure's symmetry forbids. Where it makes a site's atoms differ, the largest is given. An NQR line leaves out the hyperfine field of that order, which would split it.", "The remaining notes are on the crystal's structure and ground state.", "r²SCAN puts the magnetic metals Cr, Fe and Co too low in energy beside many of their compounds, so one that has been made can seem unstable, most of all where that element is among its competing phases.", "r²SCAN can give a metal moments that are too large, or that the real one lacks, and can choose the wrong order."], "caution": "Some of these results are doubtful; see the notes after them.", "values": {"sites": {"Sc1": {"Vzz_1e21_V_per_m2": -2.26, "asymmetry": 0.2, "isotope": "45Sc", "quadrupole_coupling_size_MHz": 12.0, "highest_NQR_line_MHz": 2.57}, "Sc2": {"Vzz_1e21_V_per_m2": 1.69, "asymmetry": 0.12, "isotope": "45Sc", "quadrupole_coupling_size_MHz": 9.01, "highest_NQR_line_MHz": 1.93}, "Fe": {"Vzz_1e21_V_per_m2": 2.2, "asymmetry": 0.0}, "Sb": {"Vzz_1e21_V_per_m2": -0.28, "asymmetry": 0.0, "Vzz_axis": "along c", "isotope": "121Sb", "quadrupole_coupling_size_MHz": 3.7, "highest_NQR_line_MHz": 1.11}}}, "structure": {"cell": {"a": 7.645, "c": 3.948}, "sites": [["Sc", "3f", 0.3917, 0, 0], ["Sc", "3g", 0.7637, 0, 0.5], ["Fe", "1a", 0, 0, 0], ["Sb", "2d", "1/3", "2/3", 0.5]], "relaxed_in": "r²SCAN", "starting_structure": "a measured one from the Crystallography Open Database"}, "ground_state": {"method": "r²SCAN", "program": "dft", "energy_above_hull_meV_per_atom": 19, "magnetic_order": "ferromagnetic"}, "notes_on_the_results": {"notes": ["By Löwdin's projections, Sb's p orbital along the axis of Vzz holds 1.37 electrons, and the two across it 1.38 each on average. These counts move charge from anions to cations, so they compare only between sites with like neighbours, and to about 0.03 electron. In our tests an imbalance of under 0.2 electron followed the gradient poorly.", "At Sc1, Sc2 and Fe, a coarser mesh of k-points may change the gradient by up to a quarter, or by 0.04 × 10²¹ V/m² where it is small."]}, "run_times": {"this_property": ["r²SCAN single point with electric field gradients, 2 runs (9 atoms, spin-polarised): 56 s (1,296 k-points) and 76 s (2,541 k-points) on 16 vCPUs (AMD EPYC).", "r²SCAN single point (9 atoms, 624 k-points, spin-polarised): 93 s on 4 vCPUs (AMD EPYC).", "Together these used 41 vCPU-minutes."]}}